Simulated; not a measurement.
{"formula": "HgReO4Cl", "space_group": "C2/m", "property": "refractive index and optical absorption", "method": {"name": "r²SCAN+rVV10 by independent particles, moved to HSE06's gap, without excitons, local fields, phonons or spin–orbit coupling", "program": "dft", "known_error": "In our tests on three crystals of molecules or rare-gas atoms the refractive index was 6 to 9% too high, partly because their relaxed cells are denser than the measured ones."}, "notes": ["If p, d or f levels of Hg and Re form a band edge, spin–orbit coupling mixes them, which can brighten a weak or forbidden transition, though not one that parity forbids, and can shrink the spread between polarisations.", "The onsets rest on HSE06's gap, which is too narrow in such crystals, and leave out excitons, which lower a real edge and so take back much of that error, or reverse it. In our two tests, that gap lay 0.3 and 0.4 eV above the measured edge of absorption.", "Coordinates of k are in the reciprocal axes of the conventional cell.", "The remaining notes are on the crystal's structure and ground state.", "In a crystal of molecules, the gap in r²SCAN+rVV10 was typically 35 to 45% narrower than by G₀W₀ in our tests."], "caution": "Some of these results are doubtful; see the notes after them.", "structure": {"cell": {"a": 10.869, "b": 7.512, "c": 7.371, "beta": 119.15}, "sites": [["Hg", "4i", 0.1996, 0, 0.128], ["Re", "4i", 0.3807, 0, 0.7029], ["O", "4i", 0.3526, 0, 0.4482], ["O", "4i", 0.439, 0, 0.1325], ["O", "8j", 0.1959, 0.3137, 0.2604], ["Cl", "4i", 0.0393, 0, 0.7751]], "relaxed_in": "r²SCAN+rVV10", "starting_structure": "a calculated one from the Alexandria database"}, "values": {"refractive_index_at_long_wavelengths": 1.96, "electronic_permittivity": 3.86, "refractive_index_at_589_nm": 2.02, "refractive_index_at_589_nm_by_polarisation": {"along b": 1.95, "at 17° from a": 1.98, "at 46° from c": 2.11}, "birefringence_at_long_wavelengths": 0.14, "birefringence_at_589_nm": 0.155, "abbe_number": 26, "onset_of_direct_absorption_at_1_per_μm_eV": 4.4, "onset_above_band_gap_eV": 0.14, "onset_of_direct_absorption_at_10_per_μm_eV": 4.87, "direct_absorption_at_589_nm_per_μm": 0, "efficiency_of_an_ideal_solar_cell_0.5_μm_thick_by_direct_absorption_percent": 0.0}, "ground_state": {"method": "r²SCAN+rVV10", "program": "dft", "energy_above_hull_meV_per_atom": 27, "magnetic_order": "none"}, "notes_on_the_results": {"notes": ["Every transition is moved up by 0.94 eV, which makes the least direct gap 4.40 eV, as in HSE06. The band gap in HSE06 is 4.27 eV, and without phonons nothing is absorbed between the two.", "The transition across r²SCAN+rVV10's least direct gap, at a point near k = (0.86, 0.26, −0.16), is weak: its Kane energy 2|p|²/m is 0.17 eV, as a mean over polarisations. The first transition at that point whose mean Kane energy is 1 eV or more lies 1.58 eV higher.", "Some polarisation reaches 1 per μm at 4.40 eV, and at 4.50 eV all of them do, a spread of 0.09 eV. The first polarisation lies nearly perpendicular to the ab plane and the last nearly perpendicular to the bc plane, 74° apart.", "Up to 11 eV, the mean ε₂, smoothed by 0.1 eV, has peaks of 6.4 at 6.2 eV and 5.5 at 8.3 eV.", "Spin–orbit coupling, which is left out, narrows the least direct gap by 0.05 eV, and may move the onsets by as much."]}, "run_times": {"this_property": ["HSE06 single point with band energies (14 atoms, 3×3×3 k-mesh, bands at 8 k-points): 28 s on 16 vCPUs (Intel Xeon).", "r²SCAN+rVV10 single point with independent-particle optics (14 atoms, 60 k-points, 128 bands, k·p interpolation between the k-points): 93 s on 4 vCPUs (Intel Xeon).", "r²SCAN+rVV10 single point with independent-particle optics (14 atoms, 60 k-points, 1 k-point for the optics, 35 empty bands): 52 s on 4 vCPUs (Intel Xeon).", "Together these used 17 vCPU-minutes."]}}